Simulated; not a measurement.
{"material": "RhO₂ on diamond(111)", "family": "contacts to diamond", "design": {"semiconductor": "diamond", "face": "(111)", "contact": "RhO2", "termination": null}, "name": "RhO₂ on diamond(111)", "semiconductor": "diamond", "semiconductor_face": "(111)", "contact": "RhO2", "contact_structure": "relaxed from COD 1538934", "contact_space_group": "P4_2/mnm", "spin": "none, so any magnetic order is left out", "terminating_element": null, "segregated_element": null, "method": "Periodic cells of alternating semiconductor and contact, each with two interfaces and its own orientation of the contact, which takes the strain. The learned potential PET-MAD chose each cell's endings and arrangement. Our DFT code then relaxed all but the semiconductor's middle in r²SCAN (PAW, 480 eV). A barrier joins r²SCAN's Fermi level to the bulk's HSE06 band edges through the electrostatic potential in that middle, with spin–orbit coupling in the valence edge. It and the interface energy are means of the cell's two interfaces. The interface energy is against the bulk semiconductor and the strained contact, whose strain energy is the learned potential's, at the chemical potentials given, which are in the middle of any range that is left free, and against the pure element for any added atoms. That with no reservoir has each cell at the potentials that favour it least, of those that the two crystals allow. A relaxation has settled once its forces are under 0.12 eV/Å and the next step promises under 0.03 eV, or once they are under 0.35 eV/Å and two steps have gained under 0.03 eV.", "check_against_measurements": {"summary": "This method failed its comparison with measurements on such contacts. Against published hole barriers of 38 contacts on bare or terminated diamond, it was 0.62 eV off (root mean square), and 0.31 eV too high on average. The difference between two contacts or terminations was 0.66 eV off, which ties with the 0.67 eV of predicting none. Compounds and interface energies are unchecked. That comparison came before terminated faces were made to keep their order, and a rerun of most of those cases was no better. The calculated gap is 5.30 eV, against a measured 5.47 (as quoted by Baumann and Nemanich, Journal of Applied Physics 83, 2072, 1998). So these values are this method's, and aren't known to be a real contact's.", "properties": {}}, "notes": ["with one cell, the barrier is that of the arrangement found, and another search could give a different one", "every interface is clean and at 0 K; the search lets the outer 3 to 4 Å of each crystal mix, which for a reactive metal can take up most or all of the contact, as that may be only 11 Å thick", "the search is short and can miss the lowest arrangement, and the barriers have no image lowering or band bending", "the k-mesh is shifted to leave out the zone's centre, so states at a band's very edge aren't sampled; a negative barrier means that the Fermi level lies in the band, and its size is rough", "VASP supplied the band edges' small steps from the k-mesh to the true extrema, and the spin–orbit shift"], "electron_barrier_eV": 4.33, "hole_barrier_eV": 0.97, "hse06_band_gap_eV": 5.3, "interface_energy_J_per_m2": 2.12, "interface_energy_with_no_reservoir_J_per_m2": 3.16, "values_are": "means over the cells", "cells_without_a_result": 0, "barrier_standard_error_eV": 0.14, "barrier_standard_error_is": "from the 0.14 eV by which such a contact's cells usually scatter", "chemical_potentials_against_the_elements_eV": {"C": 0.0, "Rh": -1.43, "O": -0.71}, "cells": [{"contact_face": "(100)", "contact_strains_percent": [1.9, -2.8], "area_angstrom2": 54.9, "formula": "C202O48Rh19", "electron_barrier_eV": 4.33, "hole_barrier_eV": 0.97, "interface_energy_J_per_m2": 2.12, "k_mesh": [6, 2, 1], "largest_force_eV_per_angstrom": 0.247, "relaxation_settled": true, "thickest_mixed_layer_angstrom": 0.1, "contact_atoms": 67, "contact_atoms_over_3.6_angstrom_from_the_semiconductors": 36, "structure_from_the_learned_potential": {"lattice_angstrom": [[0.0, 4.361, 0.0], [-12.589, 0.0, 0.0], [-1.485, 1.451, 33.161]], "species": ["Rh", "O", "O", "O", "O", "O", "O", "O", "Rh", "Rh", "O", "Rh", "O", "C", "O", "O", "O", "O", "O", "O", "O", "C", "C", "C", "C", "C", "C", "C", "C", "C", "C", "C", "C", "C", "C", "C", "C", "C", "C", "C", "C", "C", "C", "C", "C", "C", "C", "C", "C", "C", "C", "C", "C", "C", "C", "C", "C", "C", "C", "C", "C", "C", "C", "C", "C", "C", "C", "C", "C", "C", "C", "C", "C", "C", "C", "C", "C", "C", "C", "C", "C", "C", "C", "C", "C", "C", "C", "C", "C", "C", "C", "C", "C", "C", "C", "C", "C", "C", "C", "C", "C", "C", "C", "C", "C", "C", "C", "C", "C", "C", "C", "C", "C", "C", "C", "C", "C", "C", "C", "C", "C", "C", "C", "C", "C", "C", "C", "C", "C", "C", "C", "C", "C", "C", "C", "C", "C", "C", "C", "C", "C", "C", "C", "C", "C", "C", "C", "C", "C", "C", "C", "C", "C", "C", "C", "C", "C", "C", "C", "C", "C", "C", "C", "C", "C", "C", "C", "C", "C", "C", "C", "C", "C", "C", "C", "C", "C", "C", "C", "C", "C", "C", "C", "C", "C", "C", "C", "C", "C", "C", "C", "C", "C", "C", "C", "C", "C", "C", "C", "C", "C", "C", "C", "C", "C", "C", "C", "C", "C", "C", "C", "C", "C", "C", "C", "C", "C", "C", "C", "C", "C", "O", "O", "O", "O", "O", "C", "O", "O", "O", "Rh", "O", "Rh", "Rh", "O", "O", "O", "O", "O", "O", "O", "Rh", "Rh", "Rh", "Rh", "O", "O", "O", "O", "O", "O", "O", "O", "Rh", "Rh", "Rh", "Rh", "O", "O", "O", "O", "O", "O", "O", "O", "Rh", "Rh", "Rh", "Rh"], "cartesian_positions_angstrom": [[-12.428, 2.855, -17.805], [-11.376, 2.038, -14.865], [-2.391, 1.585, -14.451], [-5.412, 1.542, -14.428], [-8.512, 1.454, -14.199], [-3.816, 3.689, -14.124], [-0.787, 3.769, -14.064], [-6.891, 3.556, -13.957], [-2.257, 3.018, -13.142], [-5.28, 2.965, -13.105], [-10.17, 4.17, -13.02], [-8.353, 2.798, -12.585], [-3.765, 2.188, -12.021], [-10.766, 0.315, -11.954], [-6.594, 2.124, -11.934], [-1.036, 2.1, -11.956], [-2.466, 0.1, -11.943], [-5.105, 0.095, -11.932], [-10.964, 1.781, -11.889], [-12.133, 4.229, -11.852], [-7.704, 0.021, -11.832], [-3.776, 2.187, -10.607], [-1.21, 2.158, -10.586], [-2.49, 4.351, -10.575], [-5.069, 0.003, -10.565], [-6.371, 2.186, -10.529], [-8.81, 2.233, -10.526], [-11.261, 2.097, -10.502], [-12.502, 4.311, -10.491], [-10.138, 0.02, -10.498], [-7.604, 0.017, -10.476], [-2.498, 2.885, -10.074], [-5.062, 2.9, -10.076], [-3.778, 0.724, -10.056], [-1.218, 0.701, -10.055], [-12.544, 2.862, -10.026], [-8.86, 0.765, -10.027], [-10.063, 2.918, -10.028], [-6.331, 0.739, -10.001], [-7.589, 2.927, -9.969], [-11.317, 0.707, -9.873], [-3.78, 0.726, -8.511], [-2.51, 2.897, -8.52], [-5.045, 2.909, -8.509], [-1.243, 0.712, -8.499], [-12.574, 2.88, -8.478], [-6.304, 0.73, -8.477], [-10.069, 2.916, -8.453], [-8.837, 0.743, -8.464], [-7.565, 2.912, -8.449], [-11.328, 0.722, -8.402], [-3.776, 3.625, -8.004], [-2.516, 1.446, -7.997], [-1.252, 3.618, -7.988], [-5.04, 1.457, -7.983], [-6.299, 3.637, -7.955], [-8.819, 3.647, -7.946], [-7.565, 1.455, -7.949], [-12.592, 1.444, -7.932], [-10.07, 1.464, -7.922], [-11.331, 3.621, -7.932], [-3.776, 3.63, -6.45], [-2.517, 1.45, -6.442], [-1.258, 3.626, -6.438], [-5.034, 1.453, -6.437], [-7.553, 1.453, -6.414], [-6.291, 3.634, -6.417], [-8.814, 3.64, -6.409], [-0.009, 1.451, -6.404], [-10.071, 1.459, -6.393], [-11.332, 3.623, -6.402], [-2.518, 4.355, -5.926], [-3.778, 2.177, -5.924], [-5.031, -0.001, -5.919], [-1.265, 2.177, -5.91], [-6.29, 2.179, -5.912], [-0.006, 4.354, -5.908], [-7.551, 0.001, -5.898], [-8.809, 2.182, -5.891], [-10.073, -0.003, -5.89], [-11.336, 2.177, -5.887], [-2.515, 4.36, -4.375], [-3.773, 2.181, -4.373], [-1.265, 2.18, -4.368], [-5.03, 4.364, -4.372], [-0.004, 4.358, -4.371], [-6.292, 2.184, -4.372], [-8.816, 2.177, -4.356], [-11.333, 2.179, -4.355], [-10.077, -0.001, -4.356], [-7.554, -0.004, -4.36], [-3.772, 0.726, -3.857], [-5.034, 2.908, -3.859], [-1.258, 0.726, -3.854], [-2.519, 2.908, -3.854], [-11.336, 0.726, -3.847], [-0.005, 2.907, -3.85], [-8.815, 0.722, -3.847], [-10.072, 2.906, -3.846], [-6.294, 0.729, -3.858], [-7.555, 2.902, -3.851], [-3.777, 0.727, -2.313], [-5.036, 2.907, -2.313], [-1.259, 0.727, -2.313], [-2.518, 2.907, -2.313], [-11.33, 0.727, -2.313], [0.0, 2.907, -2.313], [-8.812, 0.727, -2.313], [-10.071, 2.907, -2.313], [-6.294, 0.727, -2.313], [-7.553, 2.907, -2.313], [-2.518, 1.454, -1.799], [-3.777, 3.634, -1.799], [0.0, 1.454, -1.799], [-1.259, 3.634, -1.799], [-10.071, 1.454, -1.799], [-11.33, 3.634, -1.799], [-7.553, 1.454, -1.799], [-8.812, 3.634, -1.799], [-5.036, 1.454, -1.799], [-6.294, 3.634, -1.799], [-2.518, 1.454, -0.257], [-3.777, 3.634, -0.257], [0.0, 1.454, -0.257], [-1.259, 3.634, -0.257], [-10.071, 1.454, -0.257], [-11.33, 3.634, -0.257], [-7.553, 1.454, -0.257], [-8.812, 3.634, -0.257], [-5.036, 1.454, -0.257], [-6.294, 3.634, -0.257], [-1.259, 2.18, 0.257], [-2.518, 4.361, 0.257], [-11.33, 2.18, 0.257], [0.0, 4.361, 0.257], [-8.812, 2.18, 0.257], [-10.071, 4.361, 0.257], [-6.294, 2.18, 0.257], [-7.553, 4.361, 0.257], [-3.777, 2.18, 0.257], [-5.036, 4.361, 0.257], [-1.259, 2.18, 1.799], [-2.518, 4.361, 1.799], [-11.33, 2.18, 1.799], [0.0, 4.361, 1.799], [-8.812, 2.18, 1.799], [-10.071, 4.361, 1.799], [-6.294, 2.18, 1.799], [-7.553, 4.361, 1.799], [-3.777, 2.18, 1.799], [-5.036, 4.361, 1.799], [0.0, 2.907, 2.313], [-1.259, 0.727, 2.313], [-10.071, 2.907, 2.313], [-11.33, 0.727, 2.313], [-7.553, 2.907, 2.313], [-8.812, 0.727, 2.313], [-5.036, 2.907, 2.313], [-6.294, 0.727, 2.313], [-2.518, 2.907, 2.313], [-3.777, 0.727, 2.313], [-0.001, 2.911, 3.853], [-1.258, 0.729, 3.84], [-10.072, 2.908, 3.869], [-11.323, 0.725, 3.858], [-7.56, 2.902, 3.863], [-8.814, 0.719, 3.862], [-5.042, 2.91, 3.851], [-6.302, 0.728, 3.853], [-2.522, 2.902, 3.837], [-3.786, 0.723, 3.843], [-2.524, 1.445, 4.347], [-1.266, 3.639, 4.352], [-12.581, 1.453, 4.36], [-5.041, 1.455, 4.365], [-3.773, 3.626, 4.363], [-6.306, 3.636, 4.362], [-7.563, 1.449, 4.374], [-11.33, 3.635, 4.38], [-10.067, 1.454, 4.384], [-8.815, 3.634, 4.384], [-2.519, 1.442, 5.877], [-1.261, 3.649, 5.881], [-12.587, 1.459, 5.891], [-5.028, 1.448, 5.901], [-3.765, 3.62, 5.904], [-6.3, 3.63, 5.9], [-7.555, 1.447, 5.921], [-11.34, 3.653, 5.935], [-10.076, 1.465, 5.941], [-8.816, 3.631, 5.943], [-1.26, 2.188, 6.352], [-5.031, 4.348, 6.389], [-2.514, 4.354, 6.415], [-3.757, 2.159, 6.42], [-0.022, 0.024, 6.429], [-6.29, 2.174, 6.412], [-11.348, 2.198, 6.447], [-8.812, 2.174, 6.465], [-10.078, 0.012, 6.464], [-7.55, 4.36, 6.453], [-1.284, 2.198, 7.825], [-5.01, 4.342, 7.907], [-6.268, 2.159, 7.941], [-2.535, 4.343, 7.984], [-0.049, 0.05, 7.978], [-3.735, 2.14, 7.984], [-8.813, 2.179, 8.014], [-11.369, 2.199, 8.005], [-10.086, 0.005, 8.025], [-7.535, 4.356, 8.018], [-4.995, 2.887, 8.416], [-2.455, 2.885, 8.449], [-0.094, 2.952, 8.434], [-1.343, 0.814, 8.462], [-3.785, 0.667, 8.474], [-6.228, 0.714, 8.464], [-10.101, 2.912, 8.533], [-7.525, 2.894, 8.515], [-11.374, 0.741, 8.532], [-8.811, 0.716, 8.562], [-4.877, 2.879, 9.771], [-0.484, 3.043, 9.795], [-1.649, 1.133, 9.853], [-10.093, 2.804, 9.902], [-7.46, 2.81, 9.881], [-1.844, 2.594, 9.903], [-5.992, 0.785, 9.869], [-11.543, 0.788, 9.901], [-8.817, 0.706, 9.976], [-4.239, 0.1, 10.537], [-2.421, 3.109, 10.977], [-7.298, 4.298, 11.052], [-10.33, 4.26, 11.104], [-5.661, 3.708, 11.909], [-11.775, 3.564, 12.055], [-8.772, 3.576, 12.061], [-3.987, 1.347, 12.102], [-7.172, 1.377, 12.327], [-10.315, 1.341, 12.428], [-0.734, 1.296, 12.467], [-2.402, 2.187, 12.962], [-5.544, 2.219, 13.091], [-8.688, 2.138, 13.295], [-11.858, 2.188, 13.281], [-0.975, 3.132, 13.968], [-4.0, 3.195, 13.803], [-7.08, 3.033, 14.06], [-10.19, 2.994, 14.151], [-2.624, 1.191, 14.59], [-5.554, 0.936, 14.588], [-8.614, 0.856, 14.746], [-11.701, 0.747, 14.769], [0.409, 4.402, 16.645], [-4.058, 4.391, 15.374], [-7.031, 4.334, 15.513], [-9.995, 4.21, 15.618], [-2.609, 3.475, 16.371], [-5.483, 3.425, 16.269], [-8.487, 3.321, 16.393], [-11.195, 2.81, 16.39], [-0.772, 1.585, 16.924], [-3.908, 1.262, 16.946], [-6.96, 1.245, 16.995], [-9.972, 0.914, 17.342], [-2.365, 2.198, 17.842], [-5.407, 2.188, 17.768], [-8.473, 2.072, 17.961], [-11.529, 2.068, 18.139]]}, "structure_relaxed_in_r2scan": {"lattice_angstrom": [[0.0, 4.361, 0.0], [-12.589, 0.0, 0.0], [-1.496, 1.413, 33.067]], "species": ["Rh", "O", "O", "O", "O", "O", "O", "O", "Rh", "Rh", "O", "Rh", "O", "C", "O", "O", "O", "O", "O", "O", "O", "C", "C", "C", "C", "C", "C", "C", "C", "C", "C", "C", "C", "C", "C", "C", "C", "C", "C", "C", "C", "C", "C", "C", "C", "C", "C", "C", "C", "C", "C", "C", "C", "C", "C", "C", "C", "C", "C", "C", "C", "C", "C", "C", "C", "C", "C", "C", "C", "C", "C", "C", "C", "C", "C", "C", "C", "C", "C", "C", "C", "C", "C", "C", "C", "C", "C", "C", "C", "C", "C", "C", "C", "C", "C", "C", "C", "C", "C", "C", "C", "C", "C", "C", "C", "C", "C", "C", "C", "C", "C", "C", "C", "C", "C", "C", "C", "C", "C", "C", "C", "C", "C", "C", "C", "C", "C", "C", "C", "C", "C", "C", "C", "C", "C", "C", "C", "C", "C", "C", "C", "C", "C", "C", "C", "C", "C", "C", "C", "C", "C", "C", "C", "C", "C", "C", "C", "C", "C", "C", "C", "C", "C", "C", "C", "C", "C", "C", "C", "C", "C", "C", "C", "C", "C", "C", "C", "C", "C", "C", "C", "C", "C", "C", "C", "C", "C", "C", "C", "C", "C", "C", "C", "C", "C", "C", "C", "C", "C", "C", "C", "C", "C", "C", "C", "C", "C", "C", "C", "C", "C", "C", "C", "C", "C", "C", "C", "C", "C", "C", "C", "O", "O", "O", "O", "O", "C", "O", "O", "O", "Rh", "O", "Rh", "Rh", "O", "O", "O", "O", "O", "O", "O", "Rh", "Rh", "Rh", "Rh", "O", "O", "O", "O", "O", "O", "O", "O", "Rh", "Rh", "Rh", "Rh", "O", "O", "O", "O", "O", "O", "O", "O", "Rh", "Rh", "Rh", "Rh"], "cartesian_positions_angstrom": [[-11.92, 2.931, -17.716], [-11.934, 1.309, -14.135], [-2.411, 1.516, -14.485], [-5.468, 1.518, -14.424], [-8.662, 1.53, -14.166], [-3.858, 3.691, -14.185], [-0.804, 3.68, -14.179], [-6.958, 3.605, -14.039], [-2.304, 2.947, -13.16], [-5.323, 2.982, -13.149], [-10.119, 4.13, -13.007], [-8.398, 2.787, -12.597], [-3.799, 2.202, -12.036], [-10.746, 0.297, -11.939], [-6.602, 2.129, -11.943], [-1.038, 2.123, -11.97], [-2.444, 0.088, -11.962], [-5.126, 0.106, -11.942], [-10.922, 1.759, -11.892], [-12.107, 4.231, -11.861], [-7.726, 0.025, -11.836], [-3.788, 2.19, -10.623], [-1.22, 2.159, -10.613], [-2.496, 4.352, -10.61], [-5.071, 0.004, -10.592], [-6.364, 2.19, -10.536], [-8.81, 2.241, -10.526], [-11.253, 2.09, -10.509], [-12.504, 4.316, -10.503], [-10.138, 0.016, -10.498], [-7.6, 0.016, -10.485], [-2.502, 2.896, -10.089], [-5.061, 2.911, -10.08], [-3.777, 0.733, -10.082], [-1.212, 0.707, -10.07], [-12.542, 2.863, -10.042], [-8.854, 0.766, -10.032], [-10.063, 2.917, -10.021], [-6.331, 0.746, -10.012], [-7.577, 2.932, -9.966], [-11.319, 0.708, -9.879], [-3.777, 0.729, -8.526], [-2.513, 2.895, -8.529], [-5.041, 2.903, -8.513], [-1.244, 0.707, -8.509], [-12.572, 2.875, -8.484], [-6.304, 0.732, -8.479], [-10.07, 2.912, -8.455], [-8.832, 0.746, -8.464], [-7.562, 2.915, -8.448], [-11.33, 0.718, -8.405], [-3.775, 3.632, -8.01], [-2.51, 1.444, -8.005], [-1.251, 3.614, -7.995], [-5.038, 1.453, -7.986], [-6.294, 3.636, -7.968], [-8.819, 3.644, -7.948], [-7.563, 1.461, -7.952], [-12.591, 1.44, -7.942], [-10.072, 1.46, -7.927], [-11.328, 3.62, -7.933], [-3.777, 3.631, -6.451], [-2.518, 1.446, -6.448], [-1.259, 3.626, -6.441], [-5.032, 1.456, -6.437], [-7.555, 1.456, -6.415], [-6.29, 3.636, -6.427], [-8.814, 3.64, -6.41], [-0.01, 1.446, -6.411], [-10.07, 1.456, -6.399], [-11.334, 3.622, -6.403], [-2.519, 4.354, -5.931], [-3.773, 2.179, -5.928], [-5.032, 0.001, -5.924], [-1.266, 2.176, -5.917], [-6.292, 2.182, -5.912], [-0.006, 4.353, -5.902], [-7.551, 0.003, -5.906], [-8.813, 2.184, -5.895], [-10.073, -0.002, -5.895], [-11.334, 2.174, -5.892], [-2.521, 4.361, -4.38], [-3.777, 2.182, -4.377], [-1.264, 2.182, -4.372], [-5.032, 4.364, -4.377], [-0.006, 4.361, -4.362], [-6.29, 2.179, -4.369], [-8.808, 2.184, -4.361], [-11.332, 2.18, -4.359], [-10.071, 0.001, -4.361], [-7.552, 0.001, -4.367], [-3.776, 0.728, -3.86], [-5.034, 2.91, -3.859], [-1.266, 0.729, -3.857], [-2.521, 2.908, -3.859], [-11.331, 0.726, -3.85], [-0.004, 2.907, -3.852], [-8.811, 0.729, -3.85], [-10.07, 2.908, -3.848], [-6.292, 0.725, -3.856], [-7.548, 2.909, -3.852], [-3.777, 0.727, -2.313], [-5.036, 2.907, -2.313], [-1.259, 0.727, -2.313], [-2.518, 2.907, -2.313], [-11.33, 0.727, -2.313], [0.0, 2.907, -2.313], [-8.812, 0.727, -2.313], [-10.071, 2.907, -2.313], [-6.294, 0.727, -2.313], [-7.553, 2.907, -2.313], [-2.518, 1.454, -1.799], [-3.777, 3.634, -1.799], [0.0, 1.454, -1.799], [-1.259, 3.634, -1.799], [-10.071, 1.454, -1.799], [-11.33, 3.634, -1.799], [-7.553, 1.454, -1.799], [-8.812, 3.634, -1.799], [-5.036, 1.454, -1.799], [-6.294, 3.634, -1.799], [-2.518, 1.454, -0.257], [-3.777, 3.634, -0.257], [0.0, 1.454, -0.257], [-1.259, 3.634, -0.257], [-10.071, 1.454, -0.257], [-11.33, 3.634, -0.257], [-7.553, 1.454, -0.257], [-8.812, 3.634, -0.257], [-5.036, 1.454, -0.257], [-6.294, 3.634, -0.257], [-1.259, 2.18, 0.257], [-2.518, 4.361, 0.257], [-11.33, 2.18, 0.257], [0.0, 4.361, 0.257], [-8.812, 2.18, 0.257], [-10.071, 4.361, 0.257], [-6.294, 2.18, 0.257], [-7.553, 4.361, 0.257], [-3.777, 2.18, 0.257], [-5.036, 4.361, 0.257], [-1.259, 2.18, 1.799], [-2.518, 4.361, 1.799], [-11.33, 2.18, 1.799], [0.0, 4.361, 1.799], [-8.812, 2.18, 1.799], [-10.071, 4.361, 1.799], [-6.294, 2.18, 1.799], [-7.553, 4.361, 1.799], [-3.777, 2.18, 1.799], [-5.036, 4.361, 1.799], [0.0, 2.907, 2.313], [-1.259, 0.727, 2.313], [-10.071, 2.907, 2.313], [-11.33, 0.727, 2.313], [-7.553, 2.907, 2.313], [-8.812, 0.727, 2.313], [-5.036, 2.907, 2.313], [-6.294, 0.727, 2.313], [-2.518, 2.907, 2.313], [-3.777, 0.727, 2.313], [0.002, 2.912, 3.852], [-1.258, 0.729, 3.842], [-10.073, 2.909, 3.867], [-11.327, 0.731, 3.856], [-7.558, 2.905, 3.862], [-8.815, 0.726, 3.866], [-5.038, 2.905, 3.852], [-6.298, 0.726, 3.857], [-2.52, 2.907, 3.845], [-3.777, 0.721, 3.846], [-2.52, 1.449, 4.349], [-1.259, 3.641, 4.354], [-12.583, 1.457, 4.357], [-5.034, 1.451, 4.361], [-3.777, 3.626, 4.362], [-6.301, 3.632, 4.369], [-7.558, 1.45, 4.38], [-11.33, 3.642, 4.379], [-10.071, 1.457, 4.385], [-8.815, 3.634, 4.387], [-2.516, 1.442, 5.877], [-1.262, 3.641, 5.884], [-12.588, 1.461, 5.888], [-5.025, 1.445, 5.898], [-3.768, 3.619, 5.901], [-6.292, 3.628, 5.91], [-7.553, 1.45, 5.928], [-11.336, 3.646, 5.933], [-10.077, 1.459, 5.94], [-8.811, 3.637, 5.946], [-1.258, 2.183, 6.356], [-5.027, 4.351, 6.395], [-2.518, 4.352, 6.41], [-3.755, 2.156, 6.414], [-0.016, 0.024, 6.426], [-6.286, 2.172, 6.422], [-11.344, 2.194, 6.448], [-8.813, 2.179, 6.461], [-10.076, 0.008, 6.465], [-7.544, 4.361, 6.456], [-1.274, 2.197, 7.833], [-5.011, 4.337, 7.916], [-6.257, 2.165, 7.956], [-2.522, 4.349, 7.98], [-0.046, 0.036, 7.984], [-3.734, 2.141, 7.984], [-8.813, 2.178, 8.012], [-11.375, 2.207, 8.004], [-10.089, 0.014, 8.023], [-7.53, 4.358, 8.023], [-4.987, 2.893, 8.437], [-2.45, 2.889, 8.462], [-0.086, 2.946, 8.455], [-1.33, 0.814, 8.466], [-3.778, 0.664, 8.474], [-6.228, 0.72, 8.477], [-10.09, 2.918, 8.542], [-7.519, 2.902, 8.532], [-11.373, 0.755, 8.541], [-8.804, 0.722, 8.555], [-4.842, 2.881, 9.788], [-0.463, 3.024, 9.818], [-1.666, 1.134, 9.85], [-10.125, 2.817, 9.892], [-7.46, 2.804, 9.882], [-1.838, 2.609, 9.917], [-5.999, 0.78, 9.885], [-11.556, 0.803, 9.894], [-8.809, 0.716, 9.966], [-4.198, 0.133, 10.574], [-2.426, 3.106, 10.998], [-7.302, 4.304, 11.073], [-10.32, 4.302, 11.088], [-5.666, 3.691, 11.958], [-11.776, 3.584, 11.992], [-8.777, 3.592, 12.101], [-3.968, 1.365, 12.106], [-7.195, 1.412, 12.341], [-10.277, 1.395, 12.401], [-0.722, 1.307, 12.354], [-2.342, 2.132, 13.0], [-5.551, 2.198, 13.118], [-8.718, 2.172, 13.335], [-11.855, 2.219, 13.211], [-0.86, 3.045, 13.964], [-3.947, 3.04, 13.868], [-7.109, 2.956, 14.156], [-10.284, 2.974, 14.257], [-2.376, 0.886, 14.486], [-5.548, 0.822, 14.499], [-8.7, 0.794, 14.678], [-11.809, 0.831, 14.633], [-0.694, 4.337, 18.019], [-3.965, 4.36, 15.315], [-7.1, 4.356, 15.482], [-10.253, 4.373, 15.615], [-2.429, 3.514, 16.164], [-5.492, 3.548, 16.273], [-8.66, 3.536, 16.46], [-11.872, 3.572, 16.59], [-0.736, 1.473, 16.741], [-3.926, 1.406, 16.673], [-7.062, 1.395, 16.812], [-10.189, 1.344, 17.053], [-2.385, 2.212, 17.638], [-5.461, 2.17, 17.649], [-8.587, 2.142, 17.851], [-11.727, 2.092, 18.056]]}}], "notes_on_the_results": {"notes": ["the search could add or remove atoms at the chemical potentials given, as if from a reservoir, and the interface energy includes what that gained; had the two crystals been their only source, with pure elements left over, the same cells would give 3.16 J/m², or less if those elements reacted in turn"]}, "run_times": ["structure search with the learned potential PET-MAD, 3 runs (269 to 283 atoms): 1,486 to 2,094 s each on 16 vCPUs (AMD EPYC).", "r²SCAN relaxation in our DFT code (269 atoms): 954 s on 16 vCPUs (Intel Xeon).", "r²SCAN single point in our DFT code (269 atoms): 831 s on 16 vCPUs (Intel Xeon)."]}